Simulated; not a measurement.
{"formula": "Cs4MgCl6", "space_group": "R-3c", "property": "band gap", "method": {"name": "HSE06, without phonons or spin–orbit coupling, but for the values that name the coupling", "program": "dft"}, "structure": {"cell": {"a": 12.649, "c": 16.354}, "sites": [["Cs", "6a", 0, 0, 0.25], ["Cs", "18e", 0.3615, 0, 0.25], ["Mg", "6b", 0, 0, 0], ["Cl", "36f", 0.018, 0.1735, 0.4099]], "relaxed_in": "r²SCAN+rVV10", "starting_structure": "a calculated one from the Alexandria database"}, "values": {"band_gap_eV": 6.06, "gap_type": "direct", "valence_top_at": "Γ", "conduction_bottom_at": "Γ", "least_direct_gap_eV": 6.06, "band_gap_with_spin_orbit_eV": 6.02}, "ground_state": {"method": "r²SCAN+rVV10", "program": "dft", "energy_above_hull_meV_per_atom": 21, "band_gap_eV": 5.24, "magnetic_order": "none"}, "notes_on_the_results": {"notes": ["The gap with spin–orbit coupling is HSE06's, less the 0.04 eV that the coupling takes from the gap in r²SCAN on this structure."], "on_the_method": {"known_error": "In our tests on 19 halides to which it gave over 6 eV, HSE06 was 2 eV narrower than the measured gap on average."}}, "run_times": {"this_property": ["HSE06 single point (22 atoms, 2×2×2 k-mesh): 9 s on 16 vCPUs (AMD EPYC).", "r²SCAN single point, 2 runs (22 atoms): 8 s (3×3×3 k-mesh) and 40 s (54 k-points) on 4 vCPUs (Intel Xeon).", "r²SCAN single point with band energies, 2 runs (22 atoms, 3×3×3 k-mesh): 13 s (bands at 3 k-points) and 24 s (bands at 27 k-points) on 4 vCPUs.", "r²SCAN+SOC single point with band energies (22 atoms, 3×3×3 k-mesh, with a search for the band edges over many further k-points): 44 s on 16 vCPUs (Intel Xeon).", "Together these used 20 vCPU-minutes.", "Of these, the runs added for a study of the band edges with spin–orbit coupling (methods run: r²SCAN, r²SCAN+SOC) used 17 vCPU-minutes.", "A calculation may also rest on runs that weren't added for it."]}}